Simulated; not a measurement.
{"formula": "(H3O)NO3·2H2O", "space_group": "P2_12_12_1", "property": "effective masses", "method": {"name": "r²SCAN+rVV10 without spin–orbit coupling or phonons, as the bare bands' conductivity masses, averaged over each edge's carriers at 300 K", "program": "The DFT code and BoltzTraP2 26.3.1"}, "notes": ["A carrier's mass is the harmonic mean over directions.", "The distance to the next band is the least at one k-point, among the states within 0.1 eV of the edge.", "A density-of-states mass gives the effective density of states at 300 K, and can lie under the conductivity mass where a band isn't parabolic.", "Values are capped at 50 mₑ. A heavier mass is only rough, and the interpolation's noise can make it far too light.", "Coordinates of k are in the reciprocal axes of the conventional cell.", "The remaining notes are on the crystal's structure and ground state.", "In a crystal of molecules, the gap in r²SCAN+rVV10 was typically 35 to 45% narrower than by G₀W₀ in our tests."], "caution": "The crystal's structure or ground state is in some doubt; see the notes after the results.", "values": {"electron_mass_mₑ": 7.2, "electron_masses_by_direction_mₑ": {"along b": 2.9, "along a": 13, "along c": "over 50"}, "electron_density_of_states_mass_mₑ": 11, "effective_density_of_conduction_states_at_300_K_per_cm3": 8.6e+20, "conduction_bottom_at": "zone-boundary point k = (0.5, 0, 0)", "distance_to_the_next_conduction_band_eV": 0.0, "hole_mass_mₑ": "over 50", "hole_masses_by_direction_mₑ": {"along a": "over 50", "along b": "over 50", "along c": "over 50"}, "hole_density_of_states_mass_mₑ": 29, "effective_density_of_valence_states_at_300_K_per_cm3": 3.9e+21, "valence_top_at": "Γ", "distance_to_the_next_valence_band_eV": 0.0}, "structure": {"cell": {"a": 3.283, "b": 9.341, "c": 14.505}, "sites": [["N", "4a", 0.1761, 0.2258, 0.1667], ["H", "4a", 0.0595, 0.8181, 0.1651], ["H", "4a", 0.0491, 0.5324, 0.666], ["H", "4a", 0.1134, 0.9119, 0.5391], ["H", "4a", 0.1488, 0.2886, 0.6154], ["H", "4a", 0.16, 0.0904, 0.5548], ["H", "4a", 0.1777, 0.0179, 0.4491], ["H", "4a", 0.2907, 0.9276, 0.8041], ["O", "4a", 0.0235, 0.1098, 0.1914], ["O", "4a", 0.1129, 0.9507, 0.8564], ["O", "4a", 0.0437, 0.008, 0.5122], ["O", "4a", 0.1703, 0.7933, 0.1047], ["O", "4a", 0.1854, 0.7579, 0.587], ["O", "4a", 0.1948, 0.3296, 0.2222]], "relaxed_in": "r²SCAN+rVV10", "starting_structure": "a calculated one from the Materials Project"}, "ground_state": {"method": "r²SCAN+rVV10", "program": "dft", "energy_above_hull_meV_per_atom": 0, "magnetic_order": "none"}, "notes_on_the_results": {"notes": ["Electrons, whose edge lies at the zone-boundary point k = (0.5, 0, 0): 2.93 mₑ along b, 13.1 along a and over 910 along c, with a harmonic mean of 7.16. Their density-of-states mass, with all bands and valleys, is 10.6 mₑ. Two bands meet at the edge, to within 5 meV.", "Holes, whose edge lies at Γ: 76 mₑ along a, 110 along b and 130 along c, with a harmonic mean of 100. Their density-of-states mass, with all bands and valleys, is 29.1 mₑ. At the edge's own wavevector, the next band lies 0.01 eV lower. Among the states within 0.1 eV of the edge, that vertical distance falls to zero.", "The remaining notes are on the crystal's structure and ground state.", "Learned potentials relaxed some other structures of this formula and put them higher, and DFT didn't calculate them, so one may still be lower."], "on_the_method": {"known_error": "We have no test on crystals of molecules or on bands as narrow as its electrons' and holes', whose masses depend strongly on the functional, and whose real carriers often hop as small polarons."}}, "run_times": {"this_property": ["r²SCAN+rVV10 single point with band energies, 6 runs (56 atoms, 24 k-points): from 8 s (bands at 2 k-points) to 1.9 min (bands at 320 k-points) on 16 vCPUs (AMD EPYC), summing to 5.3 min.", "BoltzTraP2, band interpolation and Boltzmann transport (56 atoms, 8 bands, 175 irreducible k-points): 3 s on 4 vCPUs (AMD EPYC).", "Together these used 85 vCPU-minutes."]}}